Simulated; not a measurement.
{"material": "Mo(110) on Sc-ended ScB₂(0001) (aluminium diboride structure)", "family": "metal films on borides", "design": {"metal": "Mo(110)", "substrate": "ScB2(0001):Sc"}, "interface": "Mo(110) on Sc-ended ScB₂(0001) (aluminium diboride structure)", "metal_structure": "bcc", "model": "A clean film on a clean face, at 0 K. It is strained to a common cell with at least six of its atoms to a layer, and never to a smaller one or a multiple of that, even where the two lattices match, so it usually meets the face at many different sites. The work of adhesion is the work to part them, or twice the metal's surface energy if that is less. The contact angle follows from it by the Young–Dupré equation.", "method": "r²SCAN+rVV10 with PAW at 450 eV, in the DFT code. The learned potential PET-MAD searched for the face's reconstruction and the film's placing, and DFT relaxed the lowest that it found, with the ceramic's lower half held and the film's outer layers rigid. There is no dipole correction. Each material's crystal and surface energy, and an insulator's band edges, were calculated once beforehand, and aren't among this design's timed runs.", "check_against_measurements": {"summary": "The work of adhesion was compared with published wetting, mostly read at second hand (Samsonov 1973, Passerone 2006 and 2007, and others). Nearly all is of liquid drops, whose works were divided by 0.78, the median ratio of the liquids' measured tensions to the calculated surface energies. On 18 pairs, changes were 1.21 J/m² off, against 1.36 for predicting none. All 18 were calculated to wet fully, though 13 were measured at over 90°, perhaps on oxidised faces. Each value is then twice the metal's surface energy, whatever the substrate. With one disputed pair, Cu on TiB₂, the method is no better than predicting no change. The height is unchecked. Those pairs are all on TiB₂, ZrB₂ and HfB₂, so the other borides are unchecked, as are films of Sb, Bi and compounds.", "properties": {"work of adhesion": {"bar": "missed, with an error in a change of 1.21 J/m² where at most 0.45 was allowed, and 55% of signs right where 80% were needed", "least_change_taken_as_resolved": "1.3 J/m²"}}}, "warnings": ["This face's ending names its highest atoms, or an ionic crystal's highest cation, which needn't make up its whole outer plane."], "work_of_adhesion_J_per_m2": 3.86, "work_to_part_J_per_m2": 3.86, "work_to_part_before_sides_relax_J_per_m2": 3.98, "work_to_part_by_PET_MAD_J_per_m2": 3.59, "given_back_as_sides_relax_J_per_m2": {"film": 0.08, "ceramic": 0.04}, "contact_angle_degrees": 82, "metal_surface_energy_J_per_m2": 3.37, "ceramic_surface_energy_mean_of_both_faces_J_per_m2": 3.67, "first_layer_above_highest_ceramic_atom_angstrom": 2.53, "first_layer_to_nearest_ceramic_atom": {"Mo–B": {"least_angstrom": 4.29, "mean_angstrom": 4.39, "film_atoms": 6, "film_atoms_near_the_least": 6, "near_means_within_angstrom": 0.35}, "Mo–Sc": {"least_angstrom": 2.7, "mean_angstrom": 2.86, "film_atoms": 6, "film_atoms_near_the_least": 6, "near_means_within_angstrom": 0.35}}, "in_the_top_angstrom_of_a_cell_of_the_bare_face": "1 Sc", "area_angstrom2": 42.7, "film_principal_strains": [0.0193, -0.0013], "angle_as_laid_between_film_shortest_in_plane_bond_and_face_shortest_repeat_degrees": 19.1, "k_mesh": [5, 3, 1], "crystals": ["ScB₂ is indexed in P6/mmm, with a = 3.139 Å, c = 3.518 Å, as DFT relaxed it. It started from the Crystallography Open Database's entry 1510831, which PET-MAD relaxed first."], "structure_relaxed_by_PET_MAD": {"cell_angstrom": [[0.0, 5.438, 0.0], [-7.849, 2.719, 0.0], [0.0, 0.0, 28.964]], "elements": ["B", "B", "B", "B", "B", "B", "B", "B", "B", "B", "Sc", "Sc", "Sc", "Sc", "Sc", "B", "B", "B", "B", "B", "B", "B", "B", "B", "B", "Sc", "Sc", "Sc", "Sc", "Sc", "B", "B", "B", "B", "B", "B", "B", "B", "B", "B", "Sc", "Sc", "Sc", "Sc", "Sc", "Mo", "Mo", "Mo", "Mo", "Mo", "Mo", "Mo", "Mo", "Mo", "Mo", "Mo", "Mo", "Mo", "Mo", "Mo", "Mo", "Mo", "Mo", "Mo", "Mo", "Mo", "Mo", "Mo", "Mo"], "positions_angstrom": [[-4.713, 4.531, 5.5], [-6.283, 7.249, 5.5], [-0.004, 1.812, 5.5], [-1.574, 4.531, 5.5], [-3.143, 1.812, 5.5], [-3.14, 3.622, 5.5], [-4.71, 6.34, 5.5], [-6.279, 3.622, 5.5], [-0.0, 3.622, 5.5], [-1.57, 0.903, 5.5], [-4.711, 2.717, 7.097], [-6.28, 5.436, 7.097], [-0.002, 5.436, 7.097], [-1.571, 2.717, 7.097], [-3.141, 5.436, 7.097], [-4.709, 4.531, 8.917], [-6.279, 7.25, 8.917], [0.0, 1.812, 8.917], [-1.57, 4.531, 8.917], [-3.139, 1.812, 8.917], [-3.139, 3.625, 8.917], [-4.709, 6.344, 8.917], [-6.279, 3.625, 8.917], [-0.0, 3.625, 8.917], [-1.57, 0.906, 8.917], [-4.711, 2.727, 10.676], [-6.279, 5.444, 10.671], [-0.003, 0.003, 10.671], [-1.571, 2.721, 10.676], [-3.14, 5.443, 10.674], [-4.708, 4.547, 12.46], [-6.288, 7.26, 12.457], [-7.841, 4.531, 12.454], [-1.574, 4.525, 12.457], [-3.145, 1.821, 12.463], [-3.137, 3.626, 12.461], [-4.708, 6.36, 12.456], [-6.289, 3.638, 12.454], [0.007, 3.624, 12.456], [-1.574, 0.9, 12.46], [-4.765, 2.777, 14.18], [-6.232, 5.478, 14.228], [-0.048, -0.02, 14.227], [-1.514, 2.678, 14.186], [-3.138, 5.444, 14.219], [-7.072, 9.541, 16.775], [-7.068, 6.823, 16.786], [-4.399, 7.638, 16.84], [-4.513, 4.979, 16.803], [-9.628, 8.67, 16.804], [-9.742, 11.449, 16.84], [-8.384, 10.458, 19.023], [-8.361, 7.75, 18.997], [-5.764, 8.629, 19.022], [-5.789, 5.898, 18.996], [-3.159, 6.814, 18.993], [-3.141, 4.118, 18.992], [-7.075, 9.542, 21.241], [-7.075, 6.823, 21.241], [-4.458, 7.729, 21.241], [-4.458, 5.01, 21.241], [-9.691, 8.635, 21.241], [-9.691, 11.354, 21.241], [-8.383, 10.448, 23.464], [-8.383, 7.729, 23.464], [-5.767, 8.636, 23.464], [-5.767, 5.917, 23.464], [-3.15, 6.823, 23.464], [-3.15, 4.104, 23.464]]}, "structure_relaxed_by_DFT": {"cell_angstrom": [[0.0, 5.438, 0.0], [-7.849, 2.719, 0.0], [0.0, 0.0, 28.964]], "elements": ["B", "B", "B", "B", "B", "B", "B", "B", "B", "B", "Sc", "Sc", "Sc", "Sc", "Sc", "B", "B", "B", "B", "B", "B", "B", "B", "B", "B", "Sc", "Sc", "Sc", "Sc", "Sc", "B", "B", "B", "B", "B", "B", "B", "B", "B", "B", "Sc", "Sc", "Sc", "Sc", "Sc", "Mo", "Mo", "Mo", "Mo", "Mo", "Mo", "Mo", "Mo", "Mo", "Mo", "Mo", "Mo", "Mo", "Mo", "Mo", "Mo", "Mo", "Mo", "Mo", "Mo", "Mo", "Mo", "Mo", "Mo"], "positions_angstrom": [[-4.713, 4.531, 5.5], [-6.283, 7.249, 5.5], [-0.004, 1.812, 5.5], [-1.574, 4.531, 5.5], [-3.143, 1.812, 5.5], [-3.14, 3.622, 5.5], [-4.71, 6.34, 5.5], [-6.279, 3.622, 5.5], [-0.0, 3.622, 5.5], [-1.57, 0.903, 5.5], [-4.711, 2.717, 7.097], [-6.28, 5.436, 7.097], [-0.002, 5.436, 7.097], [-1.571, 2.717, 7.097], [-3.141, 5.436, 7.097], [-4.709, 4.531, 8.917], [-6.279, 7.25, 8.917], [0.0, 1.812, 8.917], [-1.57, 4.531, 8.917], [-3.139, 1.812, 8.917], [-3.139, 3.625, 8.917], [-4.709, 6.344, 8.917], [-6.279, 3.625, 8.917], [0.0, 3.625, 8.917], [-1.57, 0.906, 8.917], [-4.707, 2.719, 10.653], [-6.279, 5.437, 10.654], [-0.001, -0.001, 10.654], [-1.572, 2.716, 10.652], [-3.14, 5.437, 10.655], [-4.707, 4.538, 12.435], [-6.284, 7.254, 12.426], [-7.841, 4.527, 12.427], [-1.573, 4.516, 12.432], [-3.144, 1.814, 12.442], [-3.135, 3.62, 12.443], [-4.707, 6.356, 12.433], [-6.289, 3.628, 12.427], [0.003, 3.621, 12.426], [-1.574, 0.898, 12.435], [-4.776, 2.765, 14.139], [-6.238, 5.466, 14.19], [-0.046, -0.025, 14.19], [-1.502, 2.668, 14.144], [-3.14, 5.433, 14.17], [-7.075, 9.537, 16.688], [-7.071, 6.817, 16.701], [-4.418, 7.641, 16.754], [-4.503, 4.967, 16.707], [-9.64, 8.678, 16.706], [-9.727, 11.443, 16.75], [-8.384, 10.454, 18.918], [-8.373, 7.737, 18.894], [-5.763, 8.627, 18.918], [-5.774, 5.905, 18.893], [-3.164, 6.828, 18.89], [-3.134, 4.098, 18.889], [-7.073, 9.542, 21.094], [-7.073, 6.823, 21.094], [-4.457, 7.73, 21.094], [-4.457, 5.011, 21.094], [-9.689, 8.636, 21.094], [-9.689, 11.355, 21.094], [-8.381, 10.448, 23.317], [-8.381, 7.73, 23.317], [-5.765, 8.636, 23.317], [-5.765, 5.917, 23.317], [-3.149, 6.823, 23.317], [-3.149, 4.105, 23.317]]}, "run_times": ["search of a film's placings with PET-MAD (69 atoms): 43 s on 16 vCPUs (AMD EPYC).", "r²SCAN+rVV10 relaxation of a slab, 5 runs (24 to 69 atoms): 32 to 172 s each on 16 vCPUs (Intel Xeon)."]}